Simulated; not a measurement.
{"formula": "Ba3Sr2Ti5O15", "space_group": "C2/m", "property": "an insulator's quasiparticle gap, as photoemission measures it", "method": {"name": "G₀W₀, starting from the crystal as relaxed in r²SCAN", "program": "dft", "settings": {"start": "r²SCAN"}, "as_run": ["G₀W₀ from r²SCAN, by the DFT code, on the structure that r²SCAN relaxed in the DFT code, with the screening's full dependence on frequency and without spin–orbit coupling or phonons."], "by_quantity": ["band gap, least direct gap: G₀W₀ from r²SCAN"], "in_general": "One step of many-body perturbation theory corrects a starting functional's band edges for screened exchange and correlation. Excitons, phonons and spin–orbit coupling, which usually lower absorption edges, are left out. Started from r²SCAN it averaged 0.1 eV above 24 simple solids' measured gaps, and started from HSE06 0.3, scattering by 0.2. Those tests extrapolated the basis, where this calculation takes the DFT code's correction for it, and their errors needn't hold where compact d or f levels form a band edge. The DFT code calculates the quasiparticle levels. Our own scripts extrapolate them in k-points, apply the DFT code's correction for the incomplete basis, interpolate the corrections onto the crystal's denser bands, and for heavy atoms may estimate spin–orbit coupling from its effect in r²SCAN.", "caveats": ["The real crystal has Ba and Sr at random. This is an ordered model of it, in a supercell of five formula units, which isn't cubic."]}, "notes": ["G₀W₀ from r²SCAN, by the DFT code, on the structure that r²SCAN relaxed in the DFT code, with the screening's full dependence on frequency and without spin–orbit coupling or phonons."], "caution": "Some of these results are doubtful; see the notes after them.", "values": {"band_gap_by_G₀W₀_from_r²SCAN_in_eV": 3.26, "least_direct_gap_by_G₀W₀_from_r²SCAN_in_eV": 3.37, "excess_of_the_least_direct_gap_over_the_band_gap_by_G₀W₀_from_r²SCAN_in_eV": 0.12}, "structure": {"cell": {"a": 16.79, "b": 5.602, "c": 6.861, "beta": 105.8}, "sites": [["Ba", "2a", 0, 0, 0], ["Ba", "4i", 0.4002, 0, 0.6016], ["Sr", "4i", 0.1997, 0, 0.8006], ["Ti", "2c", 0, 0, 0.5], ["Ti", "4i", 0.2011, 0, 0.2999], ["Ti", "4i", 0.3978, 0, 0.0995], ["O", "2b", 0, 0.5, 0], ["O", "4f", 0.25, 0.25, 0.5], ["O", "4i", 0.1006, 0, 0.3996], ["O", "4i", 0.2994, 0, 0.1989], ["O", "8j", 0.0523, 0.2475, 0.7002], ["O", "8j", 0.1533, 0.2504, 0.0971]], "relaxed_in": "r²SCAN", "starting_structure": "a guess, made by putting Sr on some of the Ba sites of a supercell of BaTiO3"}, "notes_on_the_results": {"notes": ["Band gap by G₀W₀: 3.26 eV, indirect, from the zone-boundary point k = (1, 0, −0.5) to Γ. The least direct gap is 3.37 eV, at a point near k = (0.1, 0.06, 0.11). Here k is in the reciprocal axes of the conventional cell.", "In r²SCAN, G₀W₀'s two edge states lie 2.20 eV apart. With bare exact exchange in place of r²SCAN's exchange and correlation they would lie 14.3 eV apart, so screening takes back 11.1 eV. The quasiparticles' weights Z are 0.73 at the top and 0.74 at the bottom.", "Convergence: 20 k-points, with the screening and the empty bands cut off at 100 eV, give an unconverged 3.28 eV between the final edge states. Extrapolating the mesh, from 12 and 20 points, changes that by 0.00 eV. The DFT code's own correction for the incomplete basis, taken from two further runs on that finer mesh, one without it and one with it and with the program's own choice of bands and screening cutoff, changes those states' separation by −0.02 eV. The numerical error is about ±0.25 eV, mostly from the basis. That error's share from the basis isn't measured for this crystal, but is taken as 40% of the correction, and at least 0.25 eV.", "The compact d levels of Ti converge very slowly with the basis in GW, so where they form a band edge, the gap rests on the DFT code's correction for that basis, and may be off by a few tenths of an eV. But its accuracy isn't established for Ti, where the error may be larger. Spin–orbit coupling changes r²SCAN's gap by under 0.02 eV."], "on_the_method": {"caveats": ["The compact d levels of Ti converge very slowly with the basis in GW, so where they form a band edge, the gap rests on the DFT code's correction for that basis, and may be off by a few tenths of an eV. But its accuracy isn't established for Ti, where the error may be larger.", "The numerical error is about ±0.25 eV, mostly from the basis. That error's share from the basis isn't measured for this crystal, but is taken as 40% of the correction, and at least 0.25 eV."], "uncertainty_of_the_calculation": {"band gap": "0.25 eV"}}}, "run_times": {"this_calculation": ["G₀W₀@r²SCAN quasiparticle energies with their ground state, 2 runs (25 atoms, 805 bands, 100 eV screening cutoff): 36 s (12 k-points) and 46 s (20 k-points) on 16 vCPUs.", "G₀W₀@r²SCAN quasiparticle energies without the basis correction, with their ground state (25 atoms, 20 k-points, 805 bands, 100 eV screening cutoff): 1.8 min on 16 vCPUs (Intel Xeon).", "G₀W₀@r²SCAN quasiparticle energies with the basis correction, with their ground state (25 atoms, 20 k-points, 554 bands, 100 eV screening cutoff): 1.9 min on 16 vCPUs (Intel Xeon).", "r²SCAN single point with band energies (25 atoms, 36 k-points, bands at 8 k-points): 12 s on 4 vCPUs (Intel Xeon).", "r²SCAN+SOC single point with band energies (25 atoms, 36 k-points, with a search for the band edges over many further k-points): 38 s on 16 vCPUs (Intel Xeon).", "Together these used 93 vCPU-minutes."]}}